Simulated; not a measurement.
{"formula": "URu2Si2", "space_group": "I4/mmm", "property": "a calculation that gave no result", "of": "the optical frequencies, with the atoms that move in each", "method": {"name": "lattice dynamics at Γ, starting from the crystal as relaxed in optB86b-vdW", "program": "VASP 6.6.1", "in_general": "The harmonic frequencies at the zone centre of the primitive cell are calculated in the ground state's own method and magnetic order, for a metal or an insulator. They leave out the longitudinal shift, anharmonicity and the rest of the zone, so they can't show that a crystal is stable. Against 15 or more crystals' measurements, r²SCAN's and HSE06's highest frequency was typically 2 or 3% off, more if soft. Our DFT code gives the force constants, or VASP the forces on displaced atoms, from which our own scripts take them. The scripts impose the crystal's symmetry and the acoustic sum rule, and find the modes."}, "notes": ["Its times may leave out other runs that it had begun."], "structure": {"cell": {"a": 4.134, "c": 9.514}, "sites": [["U", "2a", 0, 0, 0], ["Ru", "4d", 0, 0.5, 0.25], ["Si", "4e", 0, 0, 0.3739]], "relaxed_in": "optB86b-vdW", "starting_structure": "a measured one from the Crystallography Open Database"}, "notes_on_the_results": {"notes": ["The electrons settled in another magnetic state."]}, "run_times": {"this_calculation": ["VASP, optB86b-vdW forces in one displaced cell for Γ phonons, 2 runs (10 atoms, 576 k-points, spin-polarised): 30 to 49 min each on 16 vCPUs (AMD EPYC)."]}}